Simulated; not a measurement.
{"formula": "C6H14N8O2", "space_group": "C2/c", "property": "band gap under pressure", "method": {"name": "r²SCAN+rVV10, from cells of slightly less and more volume with the shape and atoms relaxed, at 0 K", "program": "dft", "known_error": "In our tests of r²SCAN on nine mostly stiff crystals without moments, the gap's dE/d ln V was on average 1.0 eV from the measured one and its dE/dP 7 meV per GPa, though a soft crystal's error per GPa can be many times that."}, "notes": ["Its molecules, chains or layers are only weakly bound to one another, so the modulus, and any slope per GPa, is rough.", "The remaining notes are on the crystal's structure and ground state.", "In a crystal of molecules, the gap in r²SCAN+rVV10 was typically 35 to 45% narrower than by G₀W₀ in our tests."], "caution": "Some of these results are doubtful; see the notes after them.", "structure": {"cell": {"a": 6.575, "b": 11.485, "c": 13.957, "beta": 101.18}, "sites": [["C", "8f", 0.2128, 0.1604, 0.3806], ["C", "8f", 0.2226, 0.0352, 0.3575], ["C", "8f", 0.2526, 0.3152, 0.5101], ["H", "8f", 0.0616, 0.1948, 0.3446], ["H", "8f", 0.1063, 0.355, 0.4742], ["H", "8f", 0.1247, 0.1438, 0.5211], ["H", "8f", 0.1726, 0.2936, 0.6523], ["H", "8f", 0.2109, 0.3089, 0.8859], ["H", "8f", 0.235, 0.4641, 0.7934], ["H", "8f", 0.2546, 0.0807, 0.0453], ["O", "8f", 0.1999, 0.3941, 0.8864], ["N", "8f", 0.2082, 0.0543, 0.9157], ["N", "8f", 0.2249, 0.1509, 0.8627], ["N", "8f", 0.2469, 0.0081, 0.7712], ["N", "8f", 0.2482, 0.1242, 0.7757]], "relaxed_in": "r²SCAN+rVV10", "starting_structure": "a measured one from the Crystallography Open Database"}, "values": {"gap_slope_with_pressure_meV_per_GPa": -173, "gap_slope_with_log_volume_eV": 2.59, "least_direct_gap_slope_with_log_volume_eV": 2.39, "hydrostatic_bulk_modulus_GPa": 14.9}, "ground_state": {"method": "r²SCAN+rVV10", "program": "dft", "energy_above_hull_meV_per_atom": 208, "band_gap_eV": 5.39, "magnetic_order": "none"}, "notes_on_the_results": {"notes": ["With 2% less and more volume (steps of 0.02 in ln V), and the shape and atoms relaxed, the pressure changes by +0.32 and −0.27 GPa, which is a bulk modulus of 14.9 GPa. Each 1% of volume changes a by 0.62%, b by 0.19% and c by 0.16%, and the angles too.", "The r²SCAN+rVV10 gap changes by −53 meV when squeezed and by +51 meV when stretched, so dE/d ln V is 2.59 eV and dE/dP is −173.4 meV per GPa.", "The least direct gap changes by −49 meV when squeezed and by +47 meV when stretched, so its dE/d ln V is 2.39 eV and its dE/dP is −160.2 meV per GPa.", "Its elastic constants didn't settle whether the structure is mechanically stable, and these results are for it with its symmetry kept.", "The remaining notes are on the crystal's structure and ground state.", "Its volume ends 8% smaller than in the measured structure from which it began. The calculation leaves out thermal and zero-point expansion."]}, "run_times": {"this_property": ["r²SCAN+rVV10 relaxation in a fixed cell, 9 runs (60 atoms, 80 k-points): from 28 s (1 step) to 2.0 min (9 steps) on 16 vCPUs (Intel Xeon), summing to 8.3 min.", "r²SCAN+rVV10 single point with band energies, 3 runs (60 atoms, 24 k-points): from 16 s (bands at 50 k-points) to 33 s (bands at 45 k-points) on 16 vCPUs (Intel Xeon), summing to 68 s.", "Together these used 2.5 vCPU-hours."]}}